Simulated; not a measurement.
{"formula": "YScCr2O8", "space_group": "F222", "property": "magnetic ground state among collinear orders", "method": {"name": "r²SCAN+U (U = 1 eV on Cr)", "program": "dft", "known_error": "On oxides and halides with a U in our tests, it told rightly whether a magnet has a net moment or is an antiferromagnet in 158 of 184, missed measured ordered moments by 0.3 μB on average, and gave an order to 10 of 11 that really have none. Its competing phases and elements may have used any of our builds. Put on one zero, their energies agreed within 0.13 meV per atom in nine of ten, but about one magnetic run in fifty ended in another state."}, "notes": ["The moments are spins alone, and a site's is that within a sphere whose radius is about 0.4 of its atom's shortest bond.", "A label such as Cr1 counts that element's sites, in the structure's order.", "With a U, an order of the d orbitals can distort a crystal far more than it really does."], "caution": "Some of these results are doubtful; see the notes after them.", "structure": {"cell": {"a": 6.14, "b": 9.797, "c": 9.885}, "sites": [["Y", "4a", 0, 0, 0], ["Sc", "4d", 0.25, 0.25, 0.75], ["Cr", "4b", 0, 0, 0.5], ["Cr", "4c", 0.25, 0.25, 0.25], ["O", "16k", 0.0681, 0.1561, 0.1625], ["O", "16k", 0.1722, 0.0942, 0.5969]], "relaxed_in": "r²SCAN+U (U = 1 eV on Cr)", "starting_structure": "a calculated one from the Alexandria database"}, "values": {"magnetic_order": "ferromagnetic", "kind_of_order_is_decided_in_this_method": true, "net_moment_μB_per_formula_unit": 2.0, "magnetisation_T": 0.16, "site_moments_μB": {"Cr1": 0.82, "Cr2": 0.79}, "list_of_orders": [{"order": "parallel spins", "energy_meV_per_magnetic_atom": 0}, {"order": "spins opposed in 1/4 of the Cr1–Cr2 pairs at 3.80 Å, half of the Cr1–Cr1 pairs at 5.78 Å and half at 5.82 Å", "energy_meV_per_magnetic_atom": 5.6}, {"order": "spins opposed in half of the Cr1–Cr2 pairs at 3.80 Å, all of the Cr1–Cr1 pairs at 5.78 Å and none at 5.82 Å", "energy_meV_per_magnetic_atom": 9.9}, {"order": "spins opposed in all of the Cr1–Cr2 pairs at 3.80 Å, none of the Cr1–Cr1 pairs at 5.78 Å and none at 5.82 Å", "energy_meV_per_magnetic_atom": 17.6}]}, "ground_state": {"method": "r²SCAN+U", "program": "dft", "energy_above_hull_meV_per_atom": 64}, "notes_on_the_results": {"notes": ["By their coarse meshes of k-points, the list's energies can be several meV off.", "The crystal's structure is within 0.1 Å of space group I-4m2.", "The crystal's relaxation began in space group I-4m2 with 12 atoms in the primitive cell, and didn't keep that symmetry.", "This is the lowest state found from 13 collinear starts. The list's distances and energies, per Cr, are from rougher runs with fewer k-points, on the structure relaxed from parallel spins. With the two compared states relaxed and with the full k-points, the best other state lies 5.5 meV per Cr higher. The list leaves out further states, from +10.1 up.", "The electrons with a U may settle in several states, and this is the lowest that a search found in this cell. The orbitals with a U have less symmetry than the starting structure, and the atoms were free to follow. A run that starts from free atoms' orbitals, with high parallel spins, ends instead in a metal. That lies 3 meV per atom above the lowest state that a search of the orbitals finds, with both on a starting guess that a learned potential had relaxed and DFT hadn't.", "In our tests on oxides of tetravalent or pentavalent Cr, so narrow a gap in r²SCAN with a U was typically a quarter of HSE06's. So it may be several times too narrow, though the only one that we could set against measurement was too wide."]}}